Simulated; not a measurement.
{"formula": "NbV2Sn", "space_group": "P4/mmm", "property": "altermagnetism and spin splitting", "method": {"name": "r²SCAN", "program": "dft", "known_error": "Its classing of a given order agreed with a second analysis for all 137 antiferromagnets in our tests, so it is as sure as the calculated order and structure."}, "notes": ["The values leave out spin–orbit coupling.", "The remaining notes are on the crystal's structure and ground state.", "r²SCAN can give a metal moments that are too large, or that the real one lacks, and can choose the wrong order.", "r²SCAN's large moments on V made several metals' volumes over 5% too large in our tests."], "values": {"is_altermagnet": false, "largest_spin_moment_within_a_sphere_μB": 1.72}, "structure": {"cell": {"a": 3.364, "c": 5.997}, "sites": [["Nb", "1a", 0, 0, 0], ["V", "2h", 0.5, 0.5, 0.2317], ["Sn", "1b", 0, 0, 0.5]], "relaxed_in": "r²SCAN", "starting_structure": "a calculated one from the Alexandria database"}, "ground_state": {"method": "r²SCAN", "program": "dft", "energy_above_hull_meV_per_atom": 61, "magnetic_order": "antiferromagnetic"}, "notes_on_the_results": {"notes": ["In the calculated order, spins are opposed in all of the V–V pairs at 2.78 Å and in all at 3.22 Å. The real crystal's pattern can be another.", "It isn't an altermagnet, since a translation takes one spin's atoms to the other's, which makes the two spins' bands the same at every k-point. None of the orders that were searched is one."]}}